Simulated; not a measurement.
{"film": "amorphous In–Ga–Zn oxide (In:Ga:Zn = 5:1:3)", "defect": "two H in an oxygen vacancy", "method": "Plane-wave PAW DFT in VASP 6.6.1, with the potentials In_d, Ga_d_GW, Zn, O and H, at 450 eV, in a periodic amorphous cell of about 72 metal atoms, made self-consistent at the one k-point (¼, ¼, ¼). Each run begins with a rough one in PBEsol, which in a charged cell gives a BRMIX warning, as it starts from neutral atoms. Every run is a single point at a structure that r²SCAN relaxed in our DFT code, in a cell that a learned potential had quenched. A defect's structure is a minimum from a search about one site. It needn't be the lowest there, nor its charge the stable one. The cell has one defect for about 100 O, and a uniform background cancels any charge. Its O are matched to the perfect film's by the least movement, which also names any vacant site, and a distance from the defect is from the nearest of that site and its H. r²SCAN and LAK are meta-GGAs, and HSE06 is a screened hybrid. A quadrupole coupling, as NMR sees it, is C_Q = eQV_zz/h, where V_zz is the largest principal value in size of the electric field gradient at the nucleus, with the atoms at rest and no spin. η is that tensor's asymmetry, from 0 to 1, and near 1 the sign of C_Q means little. Q is 2.85783 for ²H, −25.58 for ¹⁷O, 772 for ¹¹⁵In, 107 for ⁷¹Ga and 122 for ⁶⁷Zn, in mb (Pyykkö, Mol. Phys. 116, 1328, 2018), the last good to 8%. The cores are frozen, so their polarisation is left out. The atoms described are any H, any hydroxyl's O, the nearest metal to any H on metal and, where electrons are trapped, the nearby metal or pair of metals whose spheres gain most s electrons in r²SCAN. Beside an H, those must also match the metals that hold the electrons in our DFT code. If that leaves no O or no metal, the most changed one is added, which is that within 4 Å whose 1s level the defect moves most, up or down. In, Ga and Zn count as bonded to O within 2.65, 2.35 and 2.5 Å, and to H within 2.45, 2.2 and 2.25, and H to O within 1.3.", "film's_making": "The film is modelled by 6 cubic, periodic and stoichiometric cells of 168 atoms, with no surface and no hydrogen of their own. A learned potential cooled each from a melt, at 10 K/ps from 1,900 to 700 K, at no pressure. 2 more of this film's cells were dropped for beginning to crystallise. r²SCAN relaxed the cells to zero pressure, though a cube keeps a shear stress of about 1 GPa, and aged them: it put a vacancy (neutral, and +2) or a proton at each O, or a hydride beside each metal atom, relaxed, undid that and relaxed again, and kept any form that was over 0.04 eV lower with no O–O or metal–metal bond. A wider search can still find lower ones. A sputtered or ALD film isn't made so, and its structure may differ.", "known_errors": "Against PySCF's r²SCAN with all electrons in 11 small molecules, the gradients at In, Ga and Zn were on average 10 to 12% too small with the usual potentials, and 2 to 4% with semicore ones, which free the next s and p shells. With either they were about 4% too small at O, and 3% too large at H. In four cells of amorphous InGaZnO₄, semicore potentials raised In's by 10%, Ga's by 9% and Zn's by 4%. No value here is corrected for that. In five defects' cells with the usual potentials, a cutoff of 600 eV or four k-points moved an element's in r²SCAN by under 1% on average. No larger cell was tried, and no second code has repeated a film.", "lab_check": "Against seven measured couplings of Zn, Ga and O in crystalline oxides and hydroxides, r²SCAN's median miss was 20%, which misses our bar of 15%, LAK's 20% and HSE06's 18%. r²SCAN's were 20 to 26% too small at three Ga, 43% at the one Zn, and up to 17% too large at three O. With semicore potentials, which we tried afterwards, its median miss was 18%. We found none at In or H, or in a film.", "series": "Quadrupole couplings: pairs of H in oxygen vacancies in amorphous In–Ga–Zn oxide (In:Ga:Zn = 5:1:3)", "cell": {"name": "cell 5, site 83", "atoms_with_no_defect": "In40 Ga8 Zn24 O96", "side_Å": 12.97, "film's_density_g/cm³": 6.31}, "charge": "0", "hydrogen_is": "two H on metals", "metals_about_the_vacant_site_in_the_perfect_film": "In2GaZn", "atoms_within_4_Å_of_the_defect_or_described_below,_by_their_numbers_in_this_cell,_xyz_in_Å": "the vacant site: -0.35 0.45 -0.71; H 167: 0.00 0.00 0.00; H 168: -0.79 1.17 -1.83; Ga 47: -0.76 -1.42 0.20; Zn 48: 0.19 1.28 1.13; In 30: 0.95 1.53 -2.13; In 17: -2.49 1.32 -0.83; O 126: 1.68 0.02 1.74; O 160: -2.38 -0.39 0.41; O 95: 1.25 -2.27 -0.11; O 74: -3.21 0.46 -2.62; O 138: -2.36 3.26 -2.49; O 157: 1.06 2.66 -0.03; O 150: -1.52 2.59 0.51; O 121: 0.90 0.74 -4.09; In 10: 2.74 -0.85 0.10; O 136: -1.16 -2.21 -1.42; O 98: 2.56 0.69 -1.21; Zn 53: -2.20 -0.48 -4.09; O 158: -0.70 -2.57 1.69; O 112: 1.17 3.45 -2.91; O 99: -0.57 1.54 2.97; In 2: -0.70 4.27 -3.24; Zn 65: -0.37 4.04 0.00; Zn 60: -3.53 2.12 -3.69; Zn 63: 0.54 -3.16 -1.72; Zn 61: 1.31 -0.73 3.56; Zn 57: 0.60 2.16 -5.36; O 80: -4.39 2.21 -0.52", "about_this_form": ["The perfect film here is a lower form of the cell, to which the search for this defect led."], "nuclei": [{"nucleus": "²H of atom 167", "is": "an H on metal", "neighbours_(and_how_many_O_each_metal_has)": "Ga at 1.63 Å (4 O), Zn at 1.72 Å (4 O); nearest O at 2.42 and 2.45 Å", "C_Q_MHz": {"r²SCAN": 0.075, "LAK": 0.077, "HSE06": 0.078}, "η": {"r²SCAN": 0.27, "LAK": 0.26, "HSE06": 0.29}}, {"nucleus": "²H of atom 168", "is": "an H on metal", "neighbours_(and_how_many_O_each_metal_has)": "In at 1.80 Å (4 O), In at 1.99 Å (5 O); nearest O at 2.65 and 2.69 Å", "C_Q_MHz": {"r²SCAN": 0.075, "LAK": 0.078, "HSE06": 0.077}, "η": {"r²SCAN": 0.07, "LAK": 0.07, "HSE06": 0.07}}, {"nucleus": "¹⁷O of atom 121", "is": "the most changed O within 4 Å", "neighbours_(and_how_many_O_each_metal_has)": "Zn at 1.91 Å (4 O), Zn at 1.93 Å (4 O), In at 2.12 Å (4 O)", "from_the_defect_Å": 2.85, "in_the_perfect_film": "Zn at 1.94 Å (4 O), Zn at 1.97 Å (4 O), In at 2.11 Å (5 O)", "moved_from_there_Å": 0.26, "in_the_perfect_film_in_r²SCAN": {"C_Q_MHz": 3.99, "η": 0.21}, "C_Q_MHz": {"r²SCAN": 4.38, "LAK": 4.03, "HSE06": 4.64}, "η": {"r²SCAN": 0.29, "LAK": 0.34, "HSE06": 0.24}}, {"nucleus": "⁷¹Ga of atom 47", "is": "the nearest metal to an H on metal", "neighbours": "O at 1.84, 1.89, 1.93 and 2.20 Å; H at 1.63 Å; nearest metal Zn at 2.89 Å", "from_the_defect_Å": 1.63, "in_the_perfect_film": "O at 1.84, 1.94, 1.97, 1.98 and 2.05 Å; nearest metal Zn at 2.84 Å", "moved_from_there_Å": 0.14, "in_the_perfect_film_in_r²SCAN": {"C_Q_MHz": 8.8, "η": 0.49}, "C_Q_MHz": {"r²SCAN": 11.1, "LAK": 11.3, "HSE06": 11.5}, "η": {"r²SCAN": 0.42, "LAK": 0.42, "HSE06": 0.38}}, {"nucleus": "¹¹⁵In of atom 30", "is": "the nearest metal to an H on metal", "neighbours": "O at 2.03, 2.09, 2.12 and 2.39 Å; H at 1.80 Å; nearest metal Zn at 3.25 Å", "from_the_defect_Å": 1.8, "in_the_perfect_film": "O at 2.04, 2.11, 2.11, 2.14 and 2.33 Å; nearest metal Zn at 3.16 Å", "moved_from_there_Å": 0.14, "in_the_perfect_film_in_r²SCAN": {"C_Q_MHz": -186, "η": 0.69}, "C_Q_MHz": {"r²SCAN": -159, "LAK": -160, "HSE06": -165}, "η": {"r²SCAN": 0.49, "LAK": 0.5, "HSE06": 0.48}}], "other_atoms_within_4_Å": {"columns": "the atom (and its neighbours), its distance from the defect in Å, C_Q in MHz in the perfect film in r²SCAN, the same here in r²SCAN, LAK and HSE06, and η here in r²SCAN", "rows": ["Zn 48 (4 O and 1 H, was 5 O) 1.72 15.5 15.2 15.5 15.2 0.13", "In 17 (5 O and 1 H, was 6 O) 1.99 219 153 153 161 0.93", "O 126 (InZn3) 2.42 -1.14 -1.61 -1.56 -1.72 0.53", "O 160 (In2Ga) 2.45 -3.32 4.54 4.19 4.82 0.15", "O 95 (In2GaZn) 2.59 1.51 2.32 2.13 2.50 0.16", "O 74 (In2Zn2) 2.65 2.53 2.24 2.13 2.33 0.59", "O 138 (In3Zn) 2.70 -3.40 -3.97 -3.72 -4.23 0.67", "O 157 (InGaZn2) 2.71 -2.43 -2.53 -2.43 -2.64 0.51", "O 150 (In2Zn2) 2.72 -2.87 -3.12 -2.87 -3.34 0.53", "In 10 (5 O) 2.87 283 -222 -220 -235 0.98", "O 136 (GaZn2) 2.87 4.67 4.23 3.97 4.45 0.92", "O 98 (In2Zn) 2.91 3.63 4.90 4.56 5.19 0.61", "Zn 53 (4 O) 3.14 -29.1 -29.2 -29.5 -30.8 0.93", "O 158 (In2GaZn) 3.16 3.27 3.57 3.36 3.72 0.67", "O 112 (In3) 3.19 5.19 5.14 4.82 5.41 0.55", "O 99 (In2Zn2) 3.39 -1.81 -2.01 -1.95 -2.10 0.26", "In 2 (5 O) 3.41 168 175 175 184 0.81", "Zn 65 (4 O) 3.43 -28.1 -27.8 -28.0 -29.1 0.48", "Zn 60 (4 O) 3.45 26.7 25.9 26.3 26.3 0.74", "Zn 63 (4 O) 3.64 -18.5 -17.0 -17.3 -17.8 0.55", "Zn 61 (4 O) 3.86 -20.6 -23.6 -23.9 -24.4 0.68", "Zn 57 (4 O) 3.92 15.6 18.3 18.8 18.8 0.48", "O 80 (In3Zn) 3.97 2.31 2.09 1.93 2.27 0.73"]}, "run_times": ["r²SCAN ground state, with core levels and field gradients, in VASP, 2 runs (168 to 169 atoms): 660 to 881 s each on 16 vCPUs (Intel Xeon).", "LAK ground state, with core levels and field gradients, in VASP (169 atoms): 1,012 s on 16 vCPUs (AMD EPYC).", "HSE06 ground state, with core levels and field gradients, in VASP (169 atoms): 2,991 s on 16 vCPUs (Intel Xeon)."]}